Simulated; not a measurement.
{"material": "amorphous Ge₁₄Sb₉Te₇₇", "family": "selector and phase-change alloys", "design": {"base": "Te", "second": "Ge", "second_percent": 14, "third": "Sb", "third_percent": 9, "fourth": null, "fourth_percent": 0}, "nominal_atomic_percent": {"Ge": 14.0, "Sb": 9.0, "Te": 77.0}, "method": "One cell of this glass, which learned potentials quenched from the melt and DFT then relaxed. One cell's values scatter about the glass's. The melts were cooled under a load, which was chosen to bring six trial glasses near their measured densities. So fast a quench leaves more disorder than a real glass has, and the composition may really crystallise or unmix. VASP then calculated the cells in r²SCAN+rVV10 at one k-point, without spin. A cell counts as relaxed if no force is over 0.15 eV/Å. A learned potential proposes how the ions follow a strain or a field, and directions in which it slides are pinned. That can leave one cell's modulus a fifth too high. The moduli are Voigt's averages, an upper bound. Neighbours are counted within 0.4 Å of the sum of their covalent radii but not across four-membered rings, and their means are over the atoms. The mean bond length averages each kind of bond's median. The formation energy is from the elements' crystals and molecules, whose runs had their own cutoff and k-meshes, with no correction. The electrons' responses are plain r²SCAN's. The spectrum is of independent electrons on a finer mesh, with the empty bands raised by HSE06's shift. Tauc's line is fitted where α is 100,000 to 400,000 per cm. The index is at 1550 nm, from that spectrum alone. The index leaves out the defects' absorption, below the Tauc gap or under 0.25 eV in r²SCAN. A nearly gapless cell's index can be a fifth from the others'.", "check_against_measurements": {"summary": "Against measurements on chalcogenide films and glasses, this method's mean error, and its root-mean-square error in a change, were: density 3% low and 4% (32 cases, and 1 with no value); Young's modulus 14% low and 20% (32 cases); index 7% high and 11% (18 cases); dielectric constant κ 4% high and 24% (8 cases, and 2 with no value); Tauc gap 22% low and 29% (27 cases). Over amorphous materials of all sorts, they were 1% high and 2% for 50 bond lengths, and 1% high and 13% for 53 coordination numbers. Between like materials the Tauc gap did no better than predicting no change. There were too few cases to judge dielectric constant κ. No formation energy or thermal conductivity was compared.", "properties": {"density": {"bar": "met", "least_change_taken_as_resolved": "10%"}, "Young's modulus": {"bar": "missed, with an error in a change of 20%, against a bar of 13% and 44% for predicting no change", "least_change_taken_as_resolved": "22%"}, "refractive index": {"bar": "missed, with an error in a change of 11%, against a bar of 3.5% and 22% for predicting no change", "least_change_taken_as_resolved": "13%"}, "mean bond length": {"bar": "missed, with an error in a change of 2.7% among films, against a bar of 2% and 22% for predicting no change", "least_change_taken_as_resolved": "4%"}, "mean coordination number": {"bar": "missed, with an error in a change of 13% (15% among films), against a bar of 10% and 69% for predicting no change", "least_change_taken_as_resolved": "17%"}}, "failed": {"Tauc gap, between like materials": "an error in a change of 29%, against a bar of 9% and 24% for predicting no change"}}, "atoms_in_the_cell": {"Ge": 14, "Sb": 8, "Te": 76}, "density_g_per_cm3": 5.647, "youngs_modulus_gpa": 20.736, "mean_coordination": 2.653, "mean_bond_length_angstrom": 2.822, "formation_energy_ev_per_atom": 0.084, "bulk_modulus_gpa": 18.016, "shear_modulus_gpa": 7.926, "failures": [], "structure_from_the_learned_potential": {"cubic_cell_side_angstrom": 14.997, "positions_angstrom": {"Ge": [[7.128, 9.313, 1.838], [8.553, 13.849, 2.066], [9.673, 7.141, 3.984], [4.573, 10.206, 4.495], [12.012, 12.059, 13.416], [8.82, 12.897, 11.615], [12.735, 1.508, 6.93], [1.734, 10.555, 6.365], [7.403, 5.44, 14.366], [0.643, 4.428, 14.126], [0.612, 0.502, 0.526], [9.74, 12.19, 6.069], [5.353, 11.673, 12.264], [8.217, 10.188, 5.145]], "Sb": [[5.436, 8.194, 12.681], [14.152, 13.192, 6.547], [11.803, 9.326, 6.348], [5.763, 14.91, 9.84], [0.973, 13.893, 12.356], [4.413, 4.172, 11.514], [0.699, 12.564, 2.982], [3.391, 5.947, 4.011]], "Te": [[9.575, 9.705, 2.733], [5.929, 13.849, 7.17], [2.457, 1.526, 12.182], [7.752, 8.257, 14.48], [2.229, 2.515, 0.192], [1.515, 6.433, 10.873], [13.345, 11.603, 4.324], [14.737, 0.487, 3.02], [12.349, 7.426, 4.337], [13.146, 1.614, 9.69], [7.941, 12.091, 8.101], [10.321, 10.234, 12.719], [4.149, 9.951, 7.103], [5.96, 11.634, 1.363], [0.775, 9.746, 13.401], [9.791, 7.202, 10.141], [5.287, 2.494, 8.891], [10.13, 6.125, 12.75], [6.905, 2.968, 5.33], [9.281, 8.259, 6.918], [12.738, 4.682, 11.679], [6.229, 8.164, 4.061], [11.537, 13.405, 7.783], [5.515, 6.967, 7.24], [3.022, 5.86, 13.453], [4.228, 10.473, 14.304], [12.678, 12.139, 0.936], [5.466, 1.921, 12.904], [9.018, 14.428, 4.752], [3.328, 1.122, 3.318], [13.932, 11.387, 11.71], [14.98, 14.567, 9.47], [11.707, 5.735, 8.715], [12.654, 5.799, 1.277], [9.12, 2.643, 10.887], [10.18, 2.272, 7.235], [2.214, 12.965, 5.357], [6.129, 12.307, 4.23], [7.44, 1.327, 1.916], [10.974, 14.761, 1.023], [13.265, 8.107, 8.596], [12.809, 3.582, 14.542], [3.337, 12.289, 10.689], [4.879, 6.056, 0.696], [13.879, 0.523, 13.604], [5.008, 0.065, 1.387], [10.693, 14.29, 12.988], [8.282, 2.328, 13.506], [6.74, 5.725, 11.552], [3.184, 5.124, 6.746], [2.742, 1.054, 9.26], [7.336, 4.855, 7.442], [10.695, 2.741, 2.732], [0.631, 6.988, 7.4], [0.001, 3.867, 10.137], [0.957, 8.46, 4.963], [9.936, 4.08, 5.116], [0.631, 6.22, 1.169], [11.331, 11.54, 9.908], [0.064, 11.065, 8.272], [9.655, 5.39, 1.657], [8.701, 0.063, 9.8], [11.761, 8.168, 14.292], [5.547, 4.363, 2.924], [14.022, 9.613, 0.806], [2.599, 9.972, 2.744], [1.053, 4.486, 3.477], [2.508, 9.576, 10.822], [11.791, 0.163, 3.87], [4.483, 1.428, 5.879], [13.559, 3.901, 6.175], [1.158, 2.886, 6.198], [14.245, 7.236, 12.459], [6.732, 13.614, 13.247], [6.752, 9.93, 10.872], [2.066, 13.383, 0.067]]}}, "structure_relaxed_by_dft": {"cubic_cell_side_angstrom": 15.091, "positions_angstrom": {"Ge": [[7.091, 9.261, 1.817], [8.628, 13.967, 1.844], [9.781, 7.364, 3.997], [4.689, 10.147, 4.59], [12.071, 12.215, 13.495], [8.851, 13.007, 11.689], [12.933, 1.659, 7.067], [1.785, 10.604, 6.386], [7.461, 5.318, 14.628], [0.711, 4.448, 14.178], [0.661, 0.516, 0.535], [9.548, 12.425, 6.098], [5.441, 11.7, 12.302], [8.351, 10.389, 5.052]], "Sb": [[5.623, 8.106, 12.682], [14.31, 13.277, 6.561], [12.004, 9.37, 6.31], [5.738, 14.997, 9.847], [1.009, 13.999, 12.447], [4.44, 4.115, 11.637], [0.711, 12.645, 2.941], [3.381, 5.979, 4.088]], "Te": [[9.578, 9.853, 2.652], [5.868, 14.006, 7.165], [2.479, 1.559, 12.256], [7.842, 8.134, 14.616], [2.278, 2.548, 0.253], [1.569, 6.487, 10.992], [13.551, 11.627, 4.346], [14.803, 0.436, 3.025], [12.423, 7.361, 4.384], [13.203, 1.604, 9.883], [7.792, 12.139, 8.119], [10.322, 10.383, 12.924], [4.187, 9.962, 7.178], [5.788, 11.484, 1.267], [0.746, 9.842, 13.38], [9.788, 7.254, 10.117], [5.114, 2.496, 8.971], [10.115, 6.327, 12.713], [6.808, 2.928, 5.565], [9.376, 8.589, 6.946], [12.754, 4.76, 11.724], [6.29, 8.068, 4.112], [11.565, 13.368, 7.686], [5.704, 7.012, 7.275], [3.032, 5.93, 13.523], [4.23, 10.414, 14.235], [12.735, 12.254, 0.938], [5.528, 1.841, 12.965], [8.975, 14.607, 4.593], [3.42, 1.235, 3.367], [13.98, 11.498, 11.778], [14.943, 14.575, 9.551], [11.722, 5.77, 8.676], [12.85, 5.892, 1.192], [9.158, 2.604, 10.866], [10.275, 2.218, 7.183], [2.233, 13.034, 5.352], [6.287, 12.198, 4.185], [7.607, 1.414, 1.787], [11.107, 14.901, 0.977], [13.301, 8.12, 8.603], [12.804, 3.722, 14.552], [3.446, 12.348, 10.706], [4.984, 5.83, 0.769], [14.027, 0.505, 13.691], [5.223, 15.012, 1.763], [10.736, 14.446, 13.05], [8.378, 2.232, 13.506], [6.868, 5.591, 11.761], [3.291, 5.275, 6.875], [2.58, 1.077, 9.389], [7.441, 4.841, 7.56], [10.85, 2.911, 2.801], [0.671, 7.121, 7.521], [15.03, 3.812, 10.414], [1.049, 8.482, 4.976], [9.774, 4.043, 5.139], [0.619, 6.228, 1.182], [11.294, 11.71, 9.966], [0.174, 11.219, 8.33], [9.597, 5.551, 1.893], [8.686, 0.001, 9.817], [11.852, 8.272, 14.267], [5.597, 4.326, 3.15], [14.07, 9.719, 0.705], [2.662, 9.991, 2.868], [1.04, 4.436, 3.607], [2.576, 9.662, 10.847], [11.791, 0.212, 3.83], [4.272, 1.42, 6.026], [13.674, 4.146, 6.494], [1.175, 3.09, 6.285], [14.369, 7.39, 12.463], [6.762, 13.645, 13.349], [6.927, 9.97, 10.955], [2.157, 13.507, 0.033]]}}, "run_times": ["melt and quench on a learned NEP in LAMMPS, and an anneal on PET-MAD-S 1.6, 6 runs (97 to 102 atoms): 779 to 1,205 s each on 4 vCPUs (AMD EPYC).", "r²SCAN+rVV10 relaxation in VASP, 6 runs (97 to 102 atoms): 715 to 3,438 s each on 16 vCPUs (AMD EPYC, Intel Xeon).", "r²SCAN response to a field in VASP, with no result: 143 s on 16 vCPUs (AMD EPYC).", "r²SCAN+rVV10 elastic constants in VASP, 6 runs (97 to 102 atoms): 1,129 to 1,974 s each on 16 vCPUs (AMD EPYC).", "HSE06 levels in VASP, 4 runs (97 to 102 atoms): 169 to 335 s each on 16 vCPUs (AMD EPYC, Intel Xeon).", "r²SCAN optical spectrum in VASP, 4 runs (97 to 102 atoms): 433 to 1,160 s each on 16 vCPUs (AMD EPYC, Intel Xeon).", "r²SCAN response to a field in VASP, 3 runs (98 to 102 atoms): 2,734 to 4,497 s each on 16 vCPUs (AMD EPYC, Intel Xeon).", "r²SCAN+rVV10 force constants in VASP, 3 runs (98 to 102 atoms): 459 to 752 s each on 16 vCPUs (AMD EPYC, Intel Xeon)."]}